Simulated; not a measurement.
{"formula": "DyP", "space_group": "Fm-3m", "property": "plasma frequency and Fermi velocity", "method": {"name": "r²SCAN", "program": "Our DFT code and BoltzTraP2 26.3.1", "known_error": "In our tests on 28 metals, its plasma frequencies missed the measured ones by 13% in the median and were mostly too high, most of all in the magnets Fe and FeSn, at 1.7 and 2.6 times the measured."}, "notes": ["BoltzTraP2 interpolated the bands from 145 irreducible k-points. The sums over the Fermi surface are at 300 K, without spin–orbit coupling. The plasma frequency is Drude's, unscreened. All electrons are taken to have one mean free path λ, which isn't calculated. Correlations that make electrons heavier are left out.", "The remaining notes are on the crystal's structure and ground state.", "Dy is calculated as trivalent, with its 4f electrons held in the core, so their moment and levels are left out. Its PAW file is pslibrary's, regenerated with an added f projector that was set by agreement with VASP."], "values": {"plasma_frequency_eV": 2.04, "rms_fermi_velocity_1e5_m_per_s": 6.66, "resistivity_times_mean_free_path_1e-16_ohm_m2": 81.0}, "structure": {"cell": {"a": 5.665}, "sites": [["Dy", "4a", 0, 0, 0], ["P", "4b", 0.5, 0.5, 0.5]], "relaxed_in": "r²SCAN", "starting_structure": "a calculated one from the Materials Project"}, "ground_state": {"method": "r²SCAN", "program": "our DFT code", "energy_above_hull_meV_per_atom": 0, "magnetic_order_without_4f_moments": "none"}, "run_times": {"this_property": ["Our DFT code, r²SCAN single point with band energies, 3 runs (2 atoms, 1,024 k-points): from 3 s (bands at 72 k-points) to 6 s (bands at 320 k-points) on 4 vCPUs (AMD EPYC), summing to 12 s.", "BoltzTraP2, band interpolation and Boltzmann transport, 2 runs (2 atoms, 4 bands): 9 s (145 irreducible k-points) and 10 s (72 irreducible k-points) on 4 vCPUs (Intel Xeon).", "Together these used 2.1 vCPU-minutes."]}}